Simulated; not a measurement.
{"formula": "Ba3Nb2O8", "space_group": "R-3m", "property": "vacancy", "of": {"defect": "Ba vacancy", "charge": 0}, "method": {"name": "r²SCAN supercell, relaxed in a fixed cell", "program": "dft", "known_error": "In 25 pure metals the vacancy's energy was 0.3 eV from the measured one on average and up to 1.1 eV off, and five vacancies other than O's in compounds with a gap were 0.2 to 1.1 eV too low; no alloy or metallic compound was checked, and of magnetic compounds only two oxides, whose O vacancies were 0.3 and 0.9 eV too high."}, "notes": ["Those differ slightly, which adds to the error of any difference between the runs, and can by itself fail a check.", "Only the neutral defect was calculated, though in a crystal with a gap a charged one may cost less.", "An element's sites are numbered in the order in which the structure lists them.", "The remaining notes are on the crystal's structure and ground state.", "In a wide-gap oxide of Ti, V, Nb, Ta, Mo or W, the gap in r²SCAN is typically 0 to 15% below the measured edge of absorption, by our tests."], "values": {"formation_energy_with_its_atom_put_in_its_element_eV": null, "element_as": null, "change_of_net_moment_muB": null}, "structure": {"cell": {"a": 6.06, "c": 21.367}, "sites": [["Ba", "3a", 0, 0, 0], ["Ba", "6c", 0, 0, 0.1993], ["Nb", "6c", 0, 0, 0.4055], ["O", "6c", 0, 0, 0.3196], ["O", "18h", 0.1663, 0.8337, 0.5655]], "relaxed_in": "r²SCAN", "starting_structure": "a measured one from the Crystallography Open Database"}, "ground_state": {"method": "r²SCAN", "program": "dft", "energy_above_hull_meV_per_atom": 24, "magnetic_order": "none"}, "notes_on_the_results": {"notes": ["Its energy isn't settled. Of the 37 atoms over 5.1 Å away, it moves 8 by more than the 0.5 Å that is allowed. The largest such move is O's 2.07 Å, so the supercell may be too small for it, or the crystal unstable. In a supercell of 65 atoms that repeats every 10.0 Å, the calculation gave 9.18 eV for the vacancy on Ba2, against bcc Ba (space group Im-3m). The vacancy is set against the supercell relaxed without it, which lies 0.03 eV under the undistorted crystal. A lone vacancy's energy in this crystal may be very different, so nothing here counts as a value. A learned potential (PET-OMat) finds the crystal itself ready to distort, as DFT does, so DFT started from the undistorted crystal. There was no general search for other minima, and one may be lower. Four further starting structures for DFT, on one of the sites, had a new bond between two of the vacancy's anions. One of those gave the lowest form. Its lead over the other forms may include the crystal's own gain. Such a starting structure might lower another site too."]}, "run_times": {"this_property": ["The learned potential PET-OMat, relaxations of a supercell with a vacancy (64 atoms, 2 defect positions): 1.9 min on 16 vCPUs (AMD EPYC).", "r²SCAN relaxation in a fixed cell, 9 runs (8 k-points): from 27 s (64 atoms, 7 steps) to 3.1 min (64 atoms, 17 steps) on 16 vCPUs, summing to 17 min.", "r²SCAN single point, 16 runs: from 32 s to 1.8 min (both of those: 64 atoms, 8 k-points, spin-polarised) on 16 vCPUs, summing to 12 min.", "r²SCAN single point, 2 runs (13 atoms): 10 s (40 k-points) and 10 s (90 k-points) on 4 vCPUs.", "r²SCAN single point, 2 runs (64 atoms, 8 k-points, spin-polarised): 2.2 to 16 min each on 16 vCPUs (AMD EPYC).", "Together these used 13 vCPU-hours.", "Its runs, timed or not, include those on the perfect crystal, but not any shared ones behind its element's energy."]}}